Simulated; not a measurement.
{"formula": "Eu2HoTaO6", "space_group": "P2_1/c", "property": "vacancy", "of": {"defect": "Ta vacancy", "charge": 0}, "method": {"name": "r²SCAN supercell, relaxed in a fixed cell", "program": "our DFT code", "known_error": "In 25 pure metals the vacancy's energy was 0.3 eV from the measured one on average and up to 1.1 eV off, and five vacancies other than O's in compounds with a gap were 0.2 to 1.1 eV too low; no alloy or metallic compound was checked, and of magnetic compounds only two oxides, whose O vacancies were 0.3 and 0.9 eV too high."}, "notes": ["Only the neutral defect was calculated, though in a crystal with a gap a charged one may cost less.", "The remaining notes are on the crystal's structure and ground state.", "Ho is calculated as trivalent, with its 4f electrons held in the core, so their moment and levels are left out. Its PAW file is pslibrary's, regenerated with an added f projector that was set by agreement with VASP.", "r²SCAN can make the volume of a compound of divalent Eu 5% too small.", "r²SCAN puts europium's filled 4f states too high, so the real gap may be much wider than r²SCAN's.", "r²SCAN can choose the wrong magnetic order, or give one to a crystal that really has none."], "caution": "The crystal's structure or ground state is in some doubt; see the notes after the results.", "values": {"formation_energy_with_its_atom_put_in_its_element_eV": null, "element_as": null, "change_of_net_moment_without_the_4f_moments_of_Ho_muB": null}, "structure": {"cell": {"a": 5.75, "b": 5.871, "c": 9.983, "beta": 124.93}, "sites": [["Eu", "4e", 0.2621, 0.0456, 0.7497], ["Ho", "2a", 0, 0, 0], ["Ta", "2d", 0.5, 0, 0.5], ["O", "4e", 0.1738, 0.0275, 0.2649], ["O", "4e", 0.2694, 0.6962, 0.0464], ["O", "4e", 0.3582, 0.2233, 0.0509]], "relaxed_in": "r²SCAN", "starting_structure": "a calculated one from the Materials Project"}, "ground_state": {"method": "r²SCAN", "program": "our DFT code", "energy_above_hull_meV_per_atom": 0, "magnetic_order_without_the_4f_moments_of_Ho": "antiferromagnetic"}, "notes_on_the_results": {"notes": ["Its energy isn't settled. The electrons or holes that it frees crowd the bands of so small a supercell, which can make its energy far too high. In a supercell of 80 atoms that repeats every 11.5 Å, the calculation gave 1.12 eV for the vacancy, against bcc Ta (space group Im-3m). That is after 3.32 eV was taken off, by an estimate, for electrons or holes that crowd the bands. The cell's net moment changed by 0.23 μB. A lone vacancy's energy in this crystal may be very different, so nothing here counts as a value. A learned potential (PET-OMat) gave DFT its first guess. Nine further starting structures for DFT had a new bond or two between the vacancy's anions, or one anion moved into the empty site. One of the first kind gave the lowest form, though those anions moved apart again.", "The remaining notes are on the crystal's structure and ground state.", "Learned potentials relaxed some other structures of this formula and put them higher, and DFT didn't calculate them, so one may still be lower.", "Going by its formulas, the lowest mixture of competing phases holds more trivalent Eu than the crystal does. r²SCAN binds that ion too weakly, and so puts the crystal too low against that mixture.", "A further run in VASP shows that spin–orbit coupling may open, close or invert a gap in the ground state."]}, "run_times": {"this_property": ["The learned potential PET-OMat, relaxations of a supercell with a vacancy (79 atoms, 1 defect position): 36 s on 16 vCPUs (Intel Xeon).", "Our DFT code, r²SCAN relaxation in a fixed cell, 13 runs (2×2×2 k-mesh, spin-polarised): from 3.6 min (79 atoms, 5 steps) to 14 min (79 atoms, 17 steps) on 16 vCPUs (Intel Xeon), summing to 1.9 h.", "Our DFT code, r²SCAN single point, 15 runs (spin-polarised): from 45 s (20 atoms, 192 k-points) to 12 min (79 atoms, 48 k-points) on 16 vCPUs, summing to 46 min.", "Our DFT code, r²SCAN single point (20 atoms, 32 k-points, spin-polarised): 50 s on 4 vCPUs (Intel Xeon).", "Together these used 42 vCPU-hours.", "Its runs, timed or not, include those on the perfect crystal, but not any shared ones behind its element's energy."]}}